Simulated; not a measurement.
{"formula": "Ag2ZrTeO6", "space_group": "R-3", "property": "spin–orbit splittings at the band edges", "method": {"name": "r²SCAN with spin–orbit coupling", "program": "dft", "known_error": "In our tests on 11 semiconductors with no atom heavier than tellurium, r²SCAN's split-off energies were typically 5% under the measured ones (in Carrier and Wei, arXiv:cond-mat/0403409), while its gaps are usually too narrow, and its spin splittings have had only one test against measurement (Sakano et al., arXiv:1205.3005)."}, "notes": ["The bands, and so the gap, were made self-consistent with spin–orbit coupling, with no atom moved.", "The crystal has an inversion, which with time reversal keeps every level twofold, so no band's spins are split.", "Coordinates of k are in the reciprocal axes of the conventional cell.", "The remaining notes are on the crystal's structure and ground state.", "r²SCAN puts Cu's and Ag's filled d levels too high, so such a compound's gap is typically 0.8 to 1.5 eV too narrow, and can close."], "values": {"r²SCAN_gap_without_the_coupling_eV": 2.28, "r²SCAN_gap_with_the_coupling_eV": 2.24, "valence_top_at": "near k = (0.5, −0.04, 0.67)", "conduction_bottom_at": "Γ", "valence_spin_splitting_meV": 0, "valence_spin_splitting_coefficient_α_eV_Å": 0, "conduction_spin_splitting_meV": 0, "conduction_spin_splitting_coefficient_α_eV_Å": 0}, "structure": {"cell": {"a": 5.553, "c": 13.817}, "sites": [["Ag", "6c", 0, 0, 0.2497], ["Zr", "3a", 0, 0, 0], ["Te", "3b", 0, 0, 0.5], ["O", "18f", 0.0159, 0.438, 0.2467]], "relaxed_in": "r²SCAN", "starting_structure": "a calculated one, made by putting other elements into a structure from the Materials Project or the Crystallography Open Database and relaxing it with the learned potential PET-OMat"}, "ground_state": {"method": "r²SCAN", "program": "dft", "energy_above_hull_meV_per_atom": 2, "magnetic_order": "none"}, "notes_on_the_results": {"notes": ["Without the coupling, neither edge is a threefold level that lies clear of the other bands, so no split-off energy is given."]}, "run_times": {"this_property": ["r²SCAN+SOC single point with band energies (10 atoms, 4×4×4 k-mesh, with a search for the band edges over many further k-points): 8 s on 16 vCPUs (AMD EPYC)."]}}